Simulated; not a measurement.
{"formula": "Nb3VIr4", "space_group": "P2/m", "property": "electric field gradients and quadrupole couplings", "method": {"name": "r²SCAN", "program": "dft", "known_error": "These runs use the DFT code's usual PAW data, as the ground state did."}, "notes": ["The gradients are for atoms at rest. Vzz is the tensor's principal value of largest size. A coupling is the size of eQVzz/h, for the isotope's tabulated quadrupole moment Q (Stone, IAEA, INDC(NDS)-0833, 2021). A site's number counts its element's sites in the structure's order.", "Spin–orbit coupling is left out, which can move the gradients at and beside Ir. In our tests it moved some heavy elements' by next to nothing, and Bi's in Bi₂Se₃ by over half.", "The gradients are those of the magnetic state, whose order, uneven filling of the orbitals or slight distortion can give a site a gradient or an asymmetry that the structure's symmetry forbids. Where it makes a site's atoms differ, the largest is given. An NQR line leaves out the hyperfine field of that order, which would split it.", "The remaining notes are on the crystal's structure and ground state.", "r²SCAN can give a metal moments that are too large, or that the real one lacks, and can choose the wrong order."], "caution": "Some of these results are doubtful; see the notes after them.", "structure": {"cell": {"a": 4.763, "b": 2.839, "c": 9.333, "beta": 102.73}, "sites": [["Nb", "1a", 0, 0, 0], ["Nb", "2m", 0.2533, 0, 0.7471], ["V", "1g", 0.5, 0, 0.5], ["Ir", "1e", 0.5, 0.5, 0], ["Ir", "1f", 0, 0.5, 0.5], ["Ir", "2n", 0.2581, 0.5, 0.259]], "relaxed_in": "r²SCAN", "starting_structure": "a calculated one from the Alexandria database"}, "values": {"sites": {"Nb1": {"Vzz_1e21_V_per_m2": -1.61, "asymmetry": 0.65, "isotope": "93Nb", "quadrupole_coupling_size_MHz": 12.4, "highest_NQR_line_MHz": 2.0}, "Nb2": {"Vzz_1e21_V_per_m2": 0.83, "asymmetry": 0.41, "isotope": "93Nb", "quadrupole_coupling_size_MHz": 6.44, "highest_NQR_line_MHz": 1.06}, "V": {"Vzz_1e21_V_per_m2": -2.24, "asymmetry": 0.34, "isotope": "51V", "quadrupole_coupling_size_MHz": 2.82, "highest_NQR_line_MHz": 0.596}, "Ir1": {"Vzz_1e21_V_per_m2": -5.84, "asymmetry": 0.35, "Vzz_axis": "along b (towards a neighbouring Ir)", "isotope": "191Ir", "quadrupole_coupling_size_MHz": 115, "highest_NQR_line_MHz": 58.8}, "Ir2": {"Vzz_1e21_V_per_m2": 10.4, "asymmetry": 0.48, "Vzz_axis": "at 46° to its shortest bond (to Nb)", "isotope": "191Ir", "quadrupole_coupling_size_MHz": 205, "highest_NQR_line_MHz": 106}, "Ir3": {"Vzz_1e21_V_per_m2": 6.45, "asymmetry": 0.19, "Vzz_axis": "at 48° to its shortest bond (to V)", "isotope": "191Ir", "quadrupole_coupling_size_MHz": 127, "highest_NQR_line_MHz": 64.0}}}, "ground_state": {"method": "r²SCAN", "program": "dft", "energy_above_hull_meV_per_atom": 40, "magnetic_order": "ferromagnetic", "kind_of_order_is_decided_in_this_method": false}, "notes_on_the_results": {"notes": ["By Löwdin's projections in the DFT code, Ir1's d orbitals hold 7.91 electrons, and dxy + dx²−y² − (dxz + dyz)/2 − dz² is 0.00, with z along the axis of Vzz; Ir2's d orbitals hold 7.93 electrons, and dxy + dx²−y² − (dxz + dyz)/2 − dz² is −0.02, with z along the axis of Vzz; Ir3's d orbitals hold 7.92 electrons, and dxy + dx²−y² − (dxz + dyz)/2 − dz² is −0.01, with z along the axis of Vzz. These counts move charge from anions to cations, so they compare only between sites with like neighbours, and to about 0.03 electron. A positive imbalance makes Vzz more positive, but uneven p orbitals, which aren't counted, often outweigh it.", "The gradient at Ir1, Ir2 and Ir3 is less sure than the known error says.", "At Nb1, Nb2 and V, a coarser mesh of k-points may change the gradient by up to a quarter, or by 0.04 × 10²¹ V/m² where it is small.", "The remaining notes are on the crystal's structure and ground state.", "The magnetic order is undecided, since the lowest states are too close to rank with confidence."]}, "run_times": {"this_property": ["r²SCAN single point with electric field gradients (8 atoms, 3,060 k-points, spin-polarised): 2.1 min on 16 vCPUs (Intel Xeon).", "r²SCAN single point with electric field gradients on a coarser k-mesh as a check (8 atoms, 1,584 k-points, spin-polarised): 88 s on 16 vCPUs (Intel Xeon).", "r²SCAN single point (8 atoms, 864 k-points, spin-polarised): 55 s on 16 vCPUs (AMD EPYC).", "Together these used 71 vCPU-minutes."]}}